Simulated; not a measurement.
{"formula": "K4U3O8(AsO4)2", "space_group": "P2_1/c", "property": "Bader charges", "method": {"name": "r²SCAN, with Bader's analysis of the density", "program": "our DFT code", "known_error": "In our tests on over 100 crystals, our DFT code's and VASP's mean charges of an element differed by 0.01 e in the median, and by about 0.3 e at most, in perchlorates, where our DFT code's match a calculation with all the electrons."}, "notes": ["Sites are numbered by element in the order of the structure's list, and are given only where an element's atoms differ by 0.05 e or more.", "A Bader charge is not an oxidation state: in a salt it's usually smaller, and in an alloy it also counts how the atoms share the space.", "Our own script averages the atoms' charges, and gives any maximum of the density on a bond between two like atoms of a non-metal or metalloid to those atoms.", "The values leave out spin–orbit coupling.", "The remaining notes are on the crystal's structure and ground state.", "Where empty 5f levels set the gap, that in r²SCAN can be far narrower than a hybrid functional's, and we haven't tested it against measurement.", "With spin–orbit coupling a gap in r²SCAN is usually too narrow, so it needn't be nearer the real one than the gap without."], "caution": "The crystal's structure or ground state is in some doubt; see the notes after the results.", "values": {"mean_charges_e": {"K": 0.89, "U": 3.06, "As": 2.81, "O": -1.15}, "charges_of_unlike_sites_e": {"O1": -1.15, "O2": -1.24, "O3": -1.26, "O4": -1.27, "O5": -1.01, "O6": -1.0, "O7": -1.01, "O8": -1.25}, "mean_basin_volumes_Å3": {"K": 20.5, "U": 14.4, "As": 8.3, "O": 16.9}}, "structure": {"cell": {"a": 6.822, "b": 17.425, "c": 7.128, "beta": 99.15}, "sites": [["K", "4e", 0.3301, 0.1979, 0.2257], ["K", "4e", 0.4629, 0.0516, 0.7428], ["U", "2a", 0, 0, 0], ["U", "4e", 0.0714, 0.603, 0.0172], ["As", "4e", 0.2023, 0.6811, 0.5304], ["O", "4e", 0.0214, 0.003, 0.6864], ["O", "4e", 0.0819, 0.7351, 0.0284], ["O", "4e", 0.0823, 0.6272, 0.3459], ["O", "4e", 0.1404, 0.6209, 0.7009], ["O", "4e", 0.1936, 0.126, 0.5189], ["O", "4e", 0.2548, 0.0348, 0.0444], ["O", "4e", 0.3396, 0.5856, 0.0675], ["O", "4e", 0.4458, 0.6891, 0.5445]], "relaxed_in": "r²SCAN", "starting_structure": "a measured one from the Crystallography Open Database"}, "ground_state": {"method": "r²SCAN", "program": "our DFT code", "energy_above_hull_meV_per_atom": 0, "magnetic_order": "none"}, "notes_on_the_results": {"notes": ["The remaining notes are on the crystal's structure and ground state.", "The ground state's band edges weren't searched for again with spin–orbit coupling, so its gap with that may be too wide."]}, "run_times": {"this_property": ["Our DFT code, r²SCAN single point with Bader charges (50 atoms, 56 k-points): 68 s on 16 vCPUs (AMD EPYC)."]}}